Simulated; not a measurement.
{"formula": "AgAl2Se4", "space_group": "I-4", "property": "magnetic moments under pressure", "method": {"name": "r²SCAN+rVV10, from cells of slightly less and more volume with the shape and atoms relaxed, at 0 K", "program": "dft", "known_error": "In our tests of r²SCAN on three strongly magnetic metals, the net moment's fall with pressure was within 12% of the measured one in two of them, but three times too small in YFe₂, and in 29 crystals whose d ln m/d ln V was 1 or more, another meta-GGA found no magnetic order in half, and typically differed by a factor of two in the rest."}, "caution": "The crystal's structure or ground state is in some doubt; see the notes after the results.", "values": {"log_moment_slope_with_log_volume": 2.19, "hydrostatic_bulk_modulus_GPa": 36.4}, "structure": {"cell": {"a": 5.895, "c": 10.08}, "sites": [["Ag", "2a", 0, 0, 0], ["Al", "2b", 0, 0, 0.5], ["Al", "2c", 0, 0.5, 0.25], ["Se", "8g", 0.2365, 0.2316, 0.3642]], "relaxed_in": "r²SCAN+rVV10", "starting_structure": "a calculated one from the Alexandria database"}, "ground_state": {"method": "r²SCAN+rVV10", "program": "dft", "energy_above_hull_meV_per_atom": 96, "magnetic_order": "ferromagnetic", "kind_of_order_is_decided_in_this_method": false}, "notes_on_the_results": {"notes": ["With 2% less and more volume (steps of 0.02 in ln V), and the shape and atoms relaxed, in the same magnetic order, the pressure changes by +0.76 and −0.70 GPa, which is a bulk modulus of 36.4 GPa. Each 1% of volume changes a by 0.27% and c by 0.45%.", "The integral of the spin density's size, which is 0.13 μB per atom, changes by −5.02% when squeezed and by +3.75% when stretched, so d ln m/d ln V is 2.19. The net moment changes by −0.042 and +0.031 μB per formula unit.", "The remaining notes are on the crystal's structure and ground state.", "The magnetic order is undecided, since a rougher run with opposed spins, which are slight within the atomic spheres, ended near or below parallel spins and wasn't followed up. DFT often gives a metal weak moments that the real one lacks, so this one's may not be real."]}, "run_times": {"this_property": ["r²SCAN+rVV10 relaxation in a fixed cell, 5 runs (7 atoms, 576 k-points, spin-polarised): from 19 s (1 step) to 56 s (4 steps) on 16 vCPUs, summing to 2.8 min."]}}